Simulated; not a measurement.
{"material": "amorphous Ge₂₃Sb₁₂Te₅₆Se₉", "family": "infrared chalcogenide glasses", "design": {"base": "Te", "second": "Sb", "second_percent": 12, "third": "Ge", "third_percent": 23, "fourth": "Se", "fourth_percent": 9}, "nominal_atomic_percent": {"Ge": 23.0, "Sb": 12.0, "Se": 9.0, "Te": 56.0}, "method": "One cell of this glass, which learned potentials quenched from the melt and DFT then relaxed. One cell's values scatter about the glass's. The melts were cooled under a load, which was chosen to bring six trial glasses near their measured densities. So fast a quench leaves more disorder than a real glass has, and the composition may really crystallise or unmix. VASP then calculated the cells in r²SCAN+rVV10 at one k-point, without spin. A cell counts as relaxed if no force is over 0.15 eV/Å. A learned potential proposes how the ions follow a strain or a field, and directions in which it slides are pinned. That can leave one cell's modulus a fifth too high. The moduli are Voigt's averages, an upper bound. Neighbours are counted within 0.4 Å of the sum of their covalent radii but not across four-membered rings, and their means are over the atoms. The mean bond length averages each kind of bond's median. The formation energy is from the elements' crystals and molecules, whose runs had their own cutoff and k-meshes, with no correction. The electrons' responses are plain r²SCAN's. The spectrum is of independent electrons on a finer mesh, with the empty bands raised by HSE06's shift. Tauc's line is fitted where α is 100,000 to 400,000 per cm. The index is at 1550 nm, from that spectrum alone. The index leaves out the defects' absorption, below the Tauc gap or under 0.25 eV in r²SCAN. A nearly gapless cell's index can be a fifth from the others'.", "check_against_measurements": {"summary": "Against measurements on chalcogenide films and glasses, this method's mean error, and its root-mean-square error in a change, were: density 3% low and 4% (32 cases, and 1 with no value); Young's modulus 14% low and 20% (32 cases); index 7% high and 11% (18 cases); dielectric constant κ 4% high and 24% (8 cases, and 2 with no value); Tauc gap 22% low and 29% (27 cases). Over amorphous materials of all sorts, they were 1% high and 2% for 50 bond lengths, and 1% high and 13% for 53 coordination numbers. Between like materials the Tauc gap did no better than predicting no change. There were too few cases to judge dielectric constant κ. No formation energy or thermal conductivity was compared.", "properties": {"density": {"bar": "met", "least_change_taken_as_resolved": "10%"}, "Young's modulus": {"bar": "missed, with an error in a change of 20%, against a bar of 13% and 44% for predicting no change", "least_change_taken_as_resolved": "22%"}, "refractive index": {"bar": "missed, with an error in a change of 11%, against a bar of 3.5% and 22% for predicting no change", "least_change_taken_as_resolved": "13%"}, "mean bond length": {"bar": "missed, with an error in a change of 2.7% among films, against a bar of 2% and 22% for predicting no change", "least_change_taken_as_resolved": "4%"}, "mean coordination number": {"bar": "missed, with an error in a change of 13% (15% among films), against a bar of 10% and 69% for predicting no change", "least_change_taken_as_resolved": "17%"}}, "failed": {"Tauc gap, between like materials": "an error in a change of 29%, against a bar of 9% and 24% for predicting no change"}}, "atoms_in_the_cell": {"Ge": 23, "Sb": 12, "Se": 9, "Te": 56}, "density_g_per_cm3": 5.456, "youngs_modulus_gpa": 20.291, "mean_coordination": 2.62, "mean_bond_length_angstrom": 2.692, "formation_energy_ev_per_atom": 0.004, "static_dielectric_constant": 29.929, "refractive_index": 4.225, "tauc_gap_ev": 0.719, "bulk_modulus_gpa": 15.291, "shear_modulus_gpa": 7.934, "electronic_dielectric_constant": 14.502, "hse06_gap_between_levels_at_gamma_ev": 0.9, "failures": [], "structure_from_the_learned_potential": {"cubic_cell_side_angstrom": 14.797, "positions_angstrom": {"Ge": [[11.364, 2.711, 5.499], [4.758, 10.432, 14.313], [14.711, 8.049, 10.833], [8.851, 7.452, 3.107], [4.702, 14.506, 14.028], [10.975, 11.037, 13.446], [2.914, 12.618, 1.778], [5.484, 2.856, 11.559], [7.927, 4.926, 1.201], [6.754, 12.469, 8.517], [13.09, 14.796, 13.209], [8.259, 0.798, 9.597], [8.424, 10.932, 1.387], [1.459, 5.856, 2.502], [4.56, 3.942, 3.87], [5.58, 8.932, 8.663], [1.658, 4.484, 11.96], [12.453, 5.028, 13.448], [1.902, 10.826, 8.36], [5.357, 6.048, 5.02], [5.272, 4.994, 12.75], [4.048, 4.592, 0.006], [12.68, 11.587, 4.567]], "Sb": [[8.36, 9.855, 11.302], [13.108, 8.477, 1.22], [9.444, 9.071, 7.178], [12.485, 2.535, 10.282], [13.769, 11.955, 10.55], [1.2, 3.98, 6.296], [0.855, 9.397, 4.2], [11.466, 0.185, 2.773], [4.311, 1.87, 7.61], [12.269, 5.653, 7.462], [11.299, 13.789, 7.38], [9.159, 3.38, 12.307]], "Se": [[10.809, 11.181, 1.021], [1.34, 12.924, 3.597], [2.148, 3.393, 14.175], [0.982, 6.969, 8.943], [6.662, 14.082, 10.406], [11.121, 4.809, 11.164], [1.6, 6.948, 4.626], [10.496, 12.283, 5.383], [6.011, 12.534, 13.833]], "Te": [[10.378, 0.689, 11.201], [1.655, 1.254, 6.866], [13.821, 12.728, 2.395], [10.413, 3.084, 0.065], [2.001, 12.157, 14.169], [9.084, 12.417, 12.403], [7.405, 4.324, 5.472], [5.609, 3.171, 1.544], [13.5, 1.978, 2.02], [2.655, 14.469, 12.452], [3.744, 4.729, 7.353], [10.948, 8.515, 12.616], [7.133, 3.193, 9.52], [1.98, 3.416, 3.384], [8.758, 0.394, 7.095], [7.655, 5.847, 13.353], [9.681, 11.177, 9.116], [4.269, 13.446, 7.587], [3.66, 6.473, 11.455], [14.406, 4.608, 9.07], [6.649, 1.379, 13.353], [1.028, 9.391, 1.402], [6.413, 6.936, 2.433], [5.484, 1.762, 4.976], [12.991, 4.655, 4.915], [5.578, 10.813, 10.462], [8.828, 9.945, 3.759], [6.772, 9.489, 6.455], [12.753, 8.878, 4.141], [9.103, 7.151, 9.228], [9.631, 2.182, 3.666], [10.312, 6.766, 1.111], [3.187, 2.115, 10.681], [14.142, 12.131, 6.702], [10.443, 3.486, 7.813], [12.966, 0.663, 5.771], [4.433, 12.347, 5.049], [13.442, 11.798, 13.364], [1.38, 10.318, 11.03], [14.525, 14.703, 10.672], [9.411, 6.331, 5.387], [7.133, 13.073, 4.611], [4.067, 0.156, 1.737], [13.808, 5.74, 1.563], [3.226, 6.883, 0.907], [14.712, 6.781, 13.087], [12.329, 8.911, 10.124], [4.413, 10.532, 2.246], [7.364, 9.319, 14.461], [3.248, 8.636, 7.604], [7.145, 13.206, 1.867], [6.369, 6.637, 9.586], [10.336, 0.283, 0.092], [13.846, 2.803, 12.766], [0.157, 0.186, 0.471], [14.439, 9.42, 7.546]]}}, "structure_relaxed_by_dft": {"cubic_cell_side_angstrom": 14.954, "positions_angstrom": {"Ge": [[11.486, 2.715, 5.634], [4.693, 10.583, 14.488], [14.735, 8.235, 11.123], [9.041, 7.432, 3.13], [4.718, 14.649, 14.195], [10.983, 11.118, 13.617], [2.836, 12.834, 1.768], [5.616, 2.814, 11.722], [8.063, 4.881, 1.284], [6.872, 12.709, 8.564], [13.145, 0.103, 13.337], [8.423, 0.815, 9.656], [8.439, 10.91, 1.404], [1.585, 5.93, 2.538], [4.679, 3.95, 3.897], [5.591, 9.089, 8.717], [1.862, 4.356, 11.94], [12.57, 4.933, 13.555], [1.805, 11.022, 8.447], [5.445, 6.102, 5.053], [5.417, 4.951, 12.912], [4.116, 4.559, 14.932], [12.778, 11.682, 4.45]], "Sb": [[8.375, 10.06, 11.358], [13.416, 8.469, 1.027], [9.553, 9.233, 7.298], [12.624, 2.452, 10.336], [13.719, 12.13, 10.63], [1.394, 4.054, 6.389], [0.96, 9.538, 4.132], [11.527, 0.228, 2.896], [4.481, 1.823, 7.636], [12.296, 5.792, 7.524], [11.39, 13.799, 7.432], [9.296, 3.354, 12.612]], "Se": [[10.836, 11.042, 1.028], [1.15, 13.142, 3.503], [2.191, 3.393, 14.266], [0.851, 7.089, 9.262], [6.8, 14.294, 10.508], [11.16, 4.736, 11.338], [1.782, 7.099, 4.61], [10.594, 12.314, 5.4], [5.958, 12.636, 13.956]], "Te": [[10.635, 0.547, 11.159], [1.783, 1.314, 6.967], [13.862, 12.977, 2.217], [10.756, 3.169, 0.135], [1.907, 12.402, 14.314], [9.143, 12.57, 12.572], [7.519, 4.405, 5.542], [5.712, 3.171, 1.552], [13.607, 2.009, 2.142], [2.616, 14.684, 12.65], [3.893, 4.769, 7.45], [11.004, 8.613, 12.733], [7.367, 3.236, 9.784], [2.043, 3.481, 3.453], [8.848, 0.329, 7.142], [7.836, 5.791, 13.543], [9.78, 11.38, 9.22], [4.331, 13.577, 7.644], [3.769, 6.449, 11.653], [14.458, 4.862, 9.235], [6.739, 1.295, 13.527], [1.121, 9.486, 1.332], [6.588, 6.92, 2.467], [5.569, 1.733, 5.001], [13.12, 4.655, 5.049], [5.67, 11.011, 10.499], [8.961, 9.94, 3.777], [6.868, 9.605, 6.548], [13.029, 8.983, 4.065], [9.137, 7.341, 9.372], [9.744, 2.317, 3.768], [10.48, 6.734, 1.056], [3.309, 2.165, 10.765], [14.257, 12.248, 6.622], [10.561, 3.557, 7.944], [13.065, 0.654, 5.945], [4.418, 12.451, 5.079], [13.405, 12.005, 13.461], [1.206, 10.543, 11.125], [14.671, 14.838, 10.814], [9.466, 6.457, 5.526], [7.179, 13.104, 4.62], [4.09, 0.155, 1.767], [14.058, 5.784, 1.688], [3.368, 6.881, 0.867], [14.787, 6.971, 13.378], [12.368, 9.055, 10.301], [4.343, 10.754, 2.3], [7.265, 9.39, 14.58], [3.245, 8.872, 7.671], [7.335, 13.263, 1.93], [6.372, 6.8, 9.727], [10.486, 0.324, 0.197], [14.102, 2.827, 12.8], [0.056, 0.263, 0.461], [14.529, 9.624, 7.577]]}}, "run_times": ["melt and quench on a learned NEP in LAMMPS, and an anneal on PET-MAD-S 1.6, 6 runs (100 atoms): 937 to 1,016 s each on 4 vCPUs (AMD EPYC).", "r²SCAN+rVV10 relaxation in VASP, 6 runs (100 atoms): 658 to 2,277 s each on 16 vCPUs (AMD EPYC).", "r²SCAN response to a field in VASP, 4 runs (100 atoms): 2,252 to 5,198 s each on 16 vCPUs (AMD EPYC, Intel Xeon).", "r²SCAN+rVV10 force constants in VASP, 4 runs (100 atoms): 640 to 1,099 s each on 16 vCPUs (AMD EPYC, Intel Xeon).", "r²SCAN+rVV10 elastic constants in VASP, 6 runs (100 atoms): 1,075 to 2,416 s each on 16 vCPUs (AMD EPYC, Intel Xeon).", "HSE06 levels in VASP, 4 runs (100 atoms): 202 to 285 s each on 16 vCPUs (AMD EPYC, Intel Xeon).", "r²SCAN optical spectrum in VASP, 4 runs (100 atoms): 668 to 1,116 s each on 16 vCPUs (AMD EPYC, Intel Xeon)."]}